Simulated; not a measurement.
{"formula": "Na2CdGe2Se6", "space_group": "Cc", "property": "relaxed structure and ground state", "method": {"name": "AM05", "program": "VASP 6.6.1", "in_general": "The crystal is relaxed with density functional theory in VASP, a plane-wave PAW code, using AM05, a GGA functional, with spin. DFT starts from a learned potential's guess (PET-MAD or PET-OMat) where that lies near the starting structure, and from the starting structure too where the guess goes far. A few collinear magnetic orders are tried wherever a moment survives, and the relaxation keeps the starting symmetry unless such an order lowers it. All this is at 0 K, for perfectly ordered crystals, without zero-point energy, spin–orbit coupling, a Hubbard U or long-range dispersion forces. VASP gives the energies, forces and stresses, and our own optimiser moves the atoms and the cell, with the stress corrected for the finite cutoff."}, "values": {"volume_Å3_per_atom": 28.28, "density_g_per_cm3": 4.15, "formation_energy_eV_per_atom": -0.593, "band_gap_eV": 1.51, "least_direct_gap_eV": 1.51, "magnetic_order": "none"}, "structure": {"cell": {"a": 7.754, "b": 13.31, "c": 12.225, "beta": 99.52}, "sites": [["Na", "4a", 0, 0.0107, 0], ["Na", "4a", 0.1001, 0.2947, 0.6372], ["Cd", "4a", 0.162, 0.2479, 0.293], ["Ge", "4a", 0.0375, 0.3612, 0.0165], ["Ge", "4a", 0.3598, 0.0222, 0.7654], ["Se", "4a", 0.0919, 0.0551, 0.2731], ["Se", "4a", 0.1177, 0.4295, 0.8502], ["Se", "4a", 0.2993, 0.3459, 0.14], ["Se", "4a", 0.3495, 0.1878, 0.8212], ["Se", "4a", 0.3605, 0.2817, 0.4874], ["Se", "4a", 0.3868, 0.0054, 0.0742]], "relaxed_in": "AM05", "starting_structure": "a measured one from the Crystallography Open Database", "before_relaxation": {"space_group": "Cc", "cell": {"a": 7.589, "b": 13.182, "c": 12.069, "beta": 98.83}, "sites": [["Na", "4a", 0, 0.0066, 0], ["Na", "4a", 0.1046, 0.2986, 0.6273], ["Cd", "4a", 0.1699, 0.2499, 0.2908], ["Ge", "4a", 0.0473, 0.3611, 0.0121], ["Ge", "4a", 0.3636, 0.0231, 0.764], ["Se", "4a", 0.0953, 0.0565, 0.2735], ["Se", "4a", 0.1267, 0.4323, 0.845], ["Se", "4a", 0.3107, 0.345, 0.1345], ["Se", "4a", 0.35, 0.1882, 0.82], ["Se", "4a", 0.3757, 0.2842, 0.4832], ["Se", "4a", 0.3901, 0.0022, 0.0713]]}}, "measured": ["Measured at an unlisted temperature: a = 7.589 Å, b = 13.182 Å, c = 12.069 Å and β = 98.83° (Li et al., Dalton Transactions, 2017; COD 7041836). The relaxed volume is 4.3% larger. In the measured cell, the relaxed fractional coordinates put every atom within 0.10 Å of its measured place."], "notes_on_the_results": {"notes": ["Relaxed Na₂CdGe₂Se₆: space group Cc, 22 atoms in the primitive cell, 28.28 Å³ per atom, 4.15 g/cm³", "Neighbours: Na1 has 6 Se at 2.96 to 3.39 Å. Na2 has 5 Se at 2.95 to 3.16 Å. Cd has 4 Se (1 at 2.63, 1 at 2.64 and 2 at 2.65 Å) [CdSe₄ tetrahedron, angles 99 to 121°]. Ge1 and Ge2 have 4 Se at 2.31 to 2.43 Å [GeSe₄ tetrahedron, angles 98 to 117°]. Se1 and Se3 have 1 Ge at 2.33 Å, 1 Cd at 2.63 to 2.64 Å (Ge–Se–Cd 95 to 105°) and 2 Na at 2.99 to 3.35 Å. Se2 and Se6 have 2 Ge at 2.40 to 2.43 Å (104 to 107° apart) and 2 Na at 2.99 to 3.39 Å. Se4 has 1 Ge at 2.31 Å, 1 Cd at 2.65 Å (Ge–Se–Cd 101°) and 1 Na at 3.06 Å. Se5 has 1 Ge at 2.34 Å, 1 Cd at 2.65 Å and 2 Na at 2.95 and 2.96 Å. The shortest Cd–Ge distance is 3.68 Å, Ge–Ge 3.81 Å and Na–Ge 3.94 Å.", "Formation energy: −0.593 eV per atom, from bcc Na (space group Im-3m), hcp Cd (space group P6_3/mmc), Ge (space group Fd-3m) and trigonal Se (space group P3_121).", "Magnetism: no moments survive from a start with parallel spins.", "Band gap (AM05): 1.51 eV, direct, at Γ."]}, "run_times": {"this_calculation": ["The learned potential PET-MAD, first guess at the structure, which DFT may not use (22 atoms): 14 s on 4 vCPUs (AMD EPYC).", "VASP, AM05 single point, 2 runs (22 atoms): 75 s (12 k-points, spin-polarised, light settings) and 2.1 min (45 k-points) on 32 vCPUs (AMD EPYC).", "The learned potential PET-OMat, finite-difference Hessian to precondition DFT's relaxation (22 atoms): 12 s on 4 vCPUs (AMD EPYC).", "VASP, AM05 relaxation (22 atoms, 12 k-points, 4 steps): 2.8 min on 32 vCPUs (AMD EPYC).", "VASP, AM05 single point with band energies (22 atoms, 18 k-points, bands at 56 k-points): 6.4 min on 32 vCPUs (AMD EPYC).", "Together these used 6.7 vCPU-hours."]}}